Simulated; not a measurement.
{"formula": "CoGa3", "space_group": "P4_2/mnm", "property": "phonon spectrum", "method": {"name": "harmonic phonons by finite displacements in r²SCAN", "program": "The DFT code for the forces and phonopy 4.13 for the interpolation, with our own scripts for the force constants and sums", "known_error": "In our tests on crystals that r²SCAN makes metals without moments, the entropy at 298 K was typically 2% from the measured one and at worst 13% too low (13 crystals), the highest optical frequency at Γ, without any longitudinal shift, typically 4% and at worst 14% (14), and the zone's boundary wasn't tested."}, "notes": ["The force constants are from frozen waves at 6 distinct wavevectors, on a superlattice that is at least 12 Å across.", "The electrons are smeared by 0.15 eV, which weakens any anomaly that comes from the Fermi surface.", "The sums over the modes are given whether or not the crystal survives to each temperature, and leave out anharmonicity, thermal expansion and the electrons' part.", "The k-points can move a metal's low modes far: in our tests a denser mesh raised one by half in one metal, and made a large imaginary one real in another.", "An instability that the Fermi surface causes between the calculated wavevectors could be missed, as could a weak one to a uniform strain.", "The Debye temperature is that of a Debye spectrum with the same mean frequency, and can lie far from the usual one, which rests on the sound waves.", "The dispersion's lines are in the reciprocal axes of the conventional cell, and run from Γ up to the wave that doubles the primitive cell. A point with * is interpolated, which is least sure for the lowest branches, and can make a real mode imaginary."], "values": {"has_imaginary_modes": false, "highest_frequency_cm-1": 330, "optical_frequencies_at_gamma_cm-1": [45, 48, 48, 54, 54, 77, 85, 96, 97, 97, 110, 114, 115, 120, 121, 121, 122, 127, 127, 132, 134, 147, 147, 158, 158, 165, 177, 189, 189, 227, 230, 230, 240, 246, 253, 253, 256, 259, 259, 285, 285, 303, 320, 327, 327], "frequencies_at_zone_boundary_cm-1": {"R": [37, 37, 45, 45, 64, 64, 71, 71, 92, 92, 104, 104, 106, 106, 112, 112, 116, 116, 132, 132, 143, 143, 145, 145, 150, 150, 167, 167, 184, 184, 191, 191, 201, 201, 214, 214, 249, 249, 260, 260, 296, 296, 296, 296, 313, 313, 315, 315], "X": [46, 46, 50, 50, 65, 65, 65, 65, 83, 83, 94, 94, 102, 102, 108, 108, 122, 122, 126, 126, 134, 134, 140, 140, 167, 167, 167, 167, 178, 178, 190, 190, 194, 194, 216, 216, 243, 243, 272, 272, 288, 288, 294, 294, 303, 303, 324, 324], "A": [46, 46, 61, 61, 66, 66, 69, 69, 78, 78, 87, 87, 100, 100, 113, 113, 134, 134, 142, 142, 143, 143, 147, 147, 148, 148, 157, 157, 157, 157, 184, 184, 220, 220, 241, 241, 248, 248, 262, 262, 266, 266, 278, 278, 320, 320, 321, 321], "Z": [48, 48, 61, 61, 66, 66, 67, 67, 70, 70, 76, 76, 116, 116, 117, 117, 126, 126, 128, 128, 129, 129, 133, 133, 157, 157, 168, 168, 183, 183, 184, 184, 191, 191, 227, 227, 254, 254, 254, 254, 287, 287, 294, 294, 297, 297, 327, 327], "M": [49, 49, 60, 60, 64, 64, 68, 68, 78, 78, 89, 89, 91, 91, 126, 126, 133, 133, 134, 134, 134, 134, 154, 154, 160, 160, 163, 163, 171, 171, 175, 175, 191, 191, 244, 244, 245, 245, 256, 256, 280, 280, 282, 282, 317, 317, 321, 321]}, "dispersion_cm-1": {"(ζ, 0, 0)": {"ζ = 0": [0, 0, 0, 45, 48, 48, 54, 54, 77, 85, 96, 97, 97, 110, 114, 115, 120, 121, 121, 123, 127, 127, 132, 134, 147, 147, 158, 158, 165, 177, 189, 189, 227, 230, 230, 240, 246, 253, 253, 255, 259, 259, 285, 285, 303, 320, 327, 327], "ζ = 1/4*": [37, 39, 47, 47, 50, 53, 64, 67, 78, 83, 89, 91, 102, 105, 110, 116, 117, 120, 124, 125, 127, 137, 137, 145, 146, 155, 157, 167, 173, 174, 183, 191, 216, 218, 219, 233, 237, 251, 262, 266, 270, 272, 289, 299, 303, 311, 321, 330], "ζ = 1/2": [46, 46, 50, 50, 65, 65, 65, 65, 83, 83, 94, 94, 102, 102, 108, 108, 122, 122, 126, 126, 134, 134, 140, 140, 167, 167, 167, 167, 178, 178, 190, 190, 194, 194, 216, 216, 243, 243, 272, 272, 288, 288, 294, 294, 303, 303, 324, 324]}, "(ζ, ζ, 0)": {"ζ = 0": [0, 0, 0, 45, 48, 48, 54, 54, 77, 85, 96, 97, 97, 110, 114, 115, 120, 121, 121, 123, 127, 127, 132, 134, 147, 147, 158, 158, 165, 177, 189, 189, 227, 230, 230, 240, 246, 253, 253, 255, 259, 259, 285, 285, 303, 320, 327, 327], "ζ = 1/4*": [44, 46, 48, 53, 54, 62, 65, 70, 80, 86, 86, 90, 98, 104, 109, 119, 123, 124, 125, 127, 128, 133, 140, 153, 153, 157, 161, 162, 173, 182, 183, 191, 194, 204, 221, 238, 248, 252, 255, 269, 270, 272, 295, 298, 307, 307, 325, 325], "ζ = 1/2": [49, 49, 60, 60, 64, 64, 68, 68, 78, 78, 89, 89, 91, 91, 126, 126, 133, 133, 134, 134, 134, 134, 154, 154, 160, 160, 163, 163, 171, 171, 175, 175, 191, 191, 244, 244, 245, 245, 256, 256, 280, 280, 282, 282, 317, 317, 321, 321]}, "(0, 0, ζ)": {"ζ = 0": [0, 0, 0, 45, 48, 48, 54, 54, 77, 85, 96, 97, 97, 110, 114, 115, 120, 121, 121, 123, 127, 127, 132, 134, 147, 147, 158, 158, 165, 177, 189, 189, 227, 230, 230, 240, 246, 253, 253, 255, 259, 259, 285, 285, 303, 320, 327, 327], "ζ = 1/4*": [39, 39, 48, 48, 48, 54, 58, 58, 75, 82, 91, 91, 102, 115, 117, 117, 121, 124, 124, 130, 130, 131, 132, 137, 137, 140, 171, 172, 172, 172, 187, 187, 205, 218, 229, 229, 249, 254, 254, 257, 274, 277, 286, 286, 302, 313, 327, 327], "ζ = 1/2": [48, 48, 61, 61, 66, 66, 67, 67, 70, 70, 76, 76, 116, 116, 117, 117, 126, 126, 128, 128, 129, 129, 133, 133, 157, 157, 168, 168, 183, 183, 184, 184, 191, 191, 227, 227, 254, 254, 254, 254, 287, 287, 294, 294, 297, 297, 327, 327]}}, "density_of_states": {"bin_width_cm-1": 20, "percent_of_modes": [0, 1, 9, 7, 7, 9, 11, 8, 9, 5, 5, 2, 5, 6, 6, 6, 3]}, "mean_frequency_cm-1": 165, "mean_frequency_by_element_cm-1": {"Co": 232, "Ga": 143}, "debye_temperature_of_the_mean_frequency_K": 317, "widest_gap_cm-1": 0, "zero_point_energy_meV_per_atom": 30.8, "vibrational_free_energy_meV_per_atom": {"50 K": 30, "100 K": 26, "200 K": 5, "298 K": -26, "600 K": -165, "1000 K": -409}, "vibrational_entropy_J_per_K_mol_atoms": {"50 K": 4.5, "100 K": 12.8, "200 K": 26.0, "298 K": 35.1, "600 K": 51.9, "1000 K": 64.5}, "isochoric_heat_capacity_J_per_K_mol_atoms": {"50 K": 8.1, "100 K": 15.9, "200 K": 21.8, "298 K": 23.4, "600 K": 24.5, "1000 K": 24.8}, "isochoric_specific_heat_at_298_K_J_per_g_K": 0.349, "mean_on_site_force_constant_N_per_m": {"Co": 203, "Ga": 108}, "rms_displacement_along_one_axis_at_298_K_Å": {"Co": 0.067, "Ga": 0.112}, "rms_displacement_along_one_axis_at_0_K_Å": {"Co": 0.038, "Ga": 0.048}, "rms_displacement_by_axis_at_298_K_Å": {"Co": {"c": 0.072, "perpendicular to c": 0.064}, "Ga": {"c": 0.122, "perpendicular to c": 0.107}}}, "structure": {"cell": {"a": 6.179, "c": 6.404}, "sites": [["Co", "4f", 0.1561, 0.1561, 0], ["Ga", "4c", 0, 0.5, 0], ["Ga", "8j", 0.3481, 0.3481, 0.2578]], "relaxed_in": "r²SCAN", "starting_structure": "a measured one from the Crystallography Open Database"}, "ground_state": {"method": "r²SCAN", "program": "dft", "energy_above_hull_meV_per_atom": 0, "magnetic_order": "none"}, "notes_on_the_results": {"notes": ["The zone's boundary is listed only where a wave doubles the cell. The softest mode there has 95% of its kinetic energy on Ga. Ga moves furthest.", "The spectrum has no gap wider than 6 cm⁻¹."]}, "run_times": {"this_property": ["r²SCAN single point (16 atoms, 384 k-points): 54 s on 4 vCPUs (AMD EPYC).", "r²SCAN single point, 36 runs: from 51 s (16 atoms, 384 k-points) to 4.2 min (32 atoms, 192 k-points) on 16 vCPUs, summing to 78 min.", "phonopy, phonon spectrum and thermal properties from given force constants (16 atoms): 2 s on 4 vCPUs (Intel Xeon).", "phonopy, phonon density of states from given force constants (16 atoms): 2 s on 4 vCPUs (Intel Xeon).", "phonopy, phonon dispersion from given force constants (16 atoms): 2 s on 4 vCPUs (Intel Xeon).", "Together these used 21 vCPU-hours."]}}